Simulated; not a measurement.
{"formula": "Ba4Ir3O10", "space_group": "P2_1/c", "property": "vacancy", "of": {"defect": "Ba vacancy", "site": ["Ba", "4e", 0.0834, 0.1373, 0.5355], "charge": 0}, "method": {"name": "r²SCAN supercell, relaxed in a fixed cell", "program": "dft", "known_error": "In 25 pure metals the vacancy's energy was 0.3 eV from the measured one on average and up to 1.1 eV off; no alloy or metallic compound was checked, and of magnetic compounds only two oxides, whose O vacancies were 0.3 and 0.9 eV too high."}, "notes": ["It is in a ferromagnetic supercell of 102 atoms that repeats every 10.9 Å.", "In the compound the chemical potential of Ba is at most its element's, and wherever it is lower, the vacancy costs less by as much.", "An element's sites are numbered in the order in which the structure lists them.", "The values leave out spin–orbit coupling.", "The remaining notes are on the crystal's structure and ground state.", "Without a U, r²SCAN can turn an insulating oxide or halide with moments into a metal.", "r²SCAN can give a metal moments that are too large, or that the real one lacks, and can choose the wrong order."], "caution": "The crystal's structure or ground state is in some doubt; see the notes after the results.", "structure": {"cell": {"a": 7.273, "b": 13.118, "c": 5.786, "beta": 112.56}, "sites": [["Ba", "4e", 0.0834, 0.1373, 0.5355], ["Ba", "4e", 0.4843, 0.1104, 0.2381], ["Ir", "2a", 0, 0, 0], ["Ir", "4e", 0.2411, 0.6499, 0.6332], ["O", "4e", 0.0743, 0.151, 0.0224], ["O", "4e", 0.2224, 0.5256, 0.8393], ["O", "4e", 0.2114, 0.5416, 0.3661], ["O", "4e", 0.2364, 0.7272, 0.9319], ["O", "4e", 0.4697, 0.1493, 0.7297]], "relaxed_in": "r²SCAN", "starting_structure": "a measured one from the Crystallography Open Database"}, "values": {"formation_energy_with_its_atom_put_in_its_element_eV": 6.13, "the_same_with_no_atom_moved_eV": 7.02, "element_as": "bcc Ba (space group Im-3m)", "change_of_net_moment_muB": 1.9}, "ground_state": {"method": "r²SCAN", "program": "dft", "energy_above_hull_meV_per_atom": 0, "magnetic_order": "ferromagnetic", "kind_of_order_is_decided_in_this_method": false}, "notes_on_the_results": {"notes": ["Of the sites that DFT relaxed, the cheapest is Ba1.", "Relaxing moves the nearest atoms: 9 O by 0.05 to 0.22 Å outwards.", "A learned potential (PET-OMat) gave DFT its first guesses. It also pushed the atoms around this vacancy to look for other minima, and the lowest that it reached in that way led DFT to the same energy as another starting structure. From the undistorted crystal, DFT reached the same energy. Also relaxed: Ba2, 0.30 eV higher (its largest move is O's 0.37 Å).", "The remaining notes are on the crystal's structure and ground state.", "The magnetic order is undecided, since the lowest states are too close to rank with confidence.", "Spin–orbit coupling takes the ground state's density of states at the Fermi level from 0.24 to 0.36 per eV per atom.", "Spin–orbit coupling takes the ground state's largest spin moment from 0.21 to 0.08 μB."]}, "run_times": {"this_property": ["The learned potential PET-OMat, relaxations of a supercell with a vacancy (101 atoms, 2 defect positions): 2.5 min on 16 vCPUs (AMD EPYC).", "r²SCAN relaxation in a fixed cell, 6 runs (12 k-points, spin-polarised): from 4.3 min (102 atoms, 6 steps) to 6.2 min (101 atoms, 9 steps) on 16 vCPUs (AMD EPYC), summing to 33 min.", "r²SCAN single point, 6 runs (spin-polarised): from 37 s (34 atoms, 36 k-points) to 4.5 min (101 atoms, 12 k-points) on 16 vCPUs, summing to 14 min.", "r²SCAN single point (101 atoms, 108 k-points, spin-polarised): 19 min on 32 vCPUs (AMD EPYC).", "Together these used 23 vCPU-hours.", "Its runs, timed or not, include those on the perfect crystal, but not any shared ones behind its element's energy."]}}